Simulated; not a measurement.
{"formula": "Ca2MgIr3Si4", "space_group": "P-4m2", "property": "Mössbauer parameters", "of": {"nucleus": "193Ir"}, "method": {"name": "r²SCAN", "program": "dft", "known_error": "These runs use's own PAW data, which differ from the ground state's."}, "notes": ["Spin–orbit coupling is left out, which can move the gradients at and beside Ir. In our tests it moved some heavy elements' by next to nothing, and Bi's in Bi₂Se₃ by over half."], "values": {"sites": {"Ir1": {"isomer_shift_mm_per_s": 0.35, "quadrupole_splitting_mm_per_s": -1.08, "Vzz_1e21_V_per_m2": -6.97, "asymmetry": 0, "Vzz_axis": "along c"}, "Ir2": {"isomer_shift_mm_per_s": 1.51, "quadrupole_splitting_mm_per_s": -1.49, "Vzz_1e21_V_per_m2": -9.03, "asymmetry": 0.67, "Vzz_axis": "along c (towards a neighbouring Si)"}}, "mean_isomer_shift_mm_per_s": 1.12}, "structure": {"cell": {"a": 4.113, "c": 10.29}, "sites": [["Ca", "2g", 0, 0.5, 0.2582], ["Mg", "1a", 0, 0, 0], ["Ir", "1b", 0.5, 0.5, 0], ["Ir", "2g", 0, 0.5, 0.6228], ["Si", "1c", 0.5, 0.5, 0.5], ["Si", "1d", 0, 0, 0.5], ["Si", "2g", 0, 0.5, 0.855]], "relaxed_in": "r²SCAN", "starting_structure": "a calculated one from the Alexandria database"}, "ground_state": {"method": "r²SCAN", "program": "dft", "energy_above_hull_meV_per_atom": 115, "magnetic_order": "none"}, "notes_on_the_results": {"notes": ["The parameters are for atoms at rest. Velocities are for the γ ray of 73 keV. The splitting has the sign of eQVzz, for the ground level's tabulated quadrupole moment Q of +751 mb (Stone, IAEA, INDC(NDS)-0833, 2021). A site's number counts its element's sites in the structure's order.", "By Löwdin's projections in the DFT code, Ir1's d orbitals hold 8.21 electrons, and dxy + dx²−y² − (dxz + dyz)/2 − dz² is +0.01, with z along the axis of Vzz; Ir2's d orbitals hold 8.18 electrons, and dxy + dx²−y² − (dxz + dyz)/2 − dz² is +0.02, with z along the axis of Vzz. These counts move charge from anions to cations, so they compare only between sites with like neighbours, and to about 0.03 electron. A positive imbalance makes Vzz more positive, but uneven p orbitals, which aren't counted, often outweigh it.", "The isomer shift is against Ir metal, from the density at the nucleus by a straight line that is fitted to the measured shifts of 7 sites. So few sites make the known error itself unsure, and five of them are complex ions, which we calculated in salts of our own choice."]}, "run_times": {"this_property": ["r²SCAN single point with electric field gradients (10 atoms, 2,250 k-points): 2.4 min on 4 vCPUs (Intel Xeon).", "r²SCAN single point with electric field gradients on a coarser k-mesh as a check (10 atoms, 1,024 k-points): 29 s on 4 vCPUs (Intel Xeon).", "r²SCAN single point (10 atoms, 486 k-points): 26 s on 4 vCPUs (AMD EPYC).", "Together these used 13 vCPU-minutes."]}}